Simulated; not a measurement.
{"material": "amorphous Si₂₅Sb₁₀As₇Se₅₈", "nominal_atomic_percent": {"As": 7.0, "Sb": 10.0, "Se": 58.0, "Si": 25.0}, "how_its_cells_were_made": "A learned potential (a NEP) cooled 6 melts of about 100 atoms (starting temperature 1200 K) at 0.7 K/ps, under 0.3 GPa, and another, PET-MAD, annealed them. VASP, in r²SCAN+rVV10 without spin, then relaxed each glass's atoms and volume at 0 K. The melts were cooled under a load, which was chosen to bring six trial glasses near their measured densities. So fast a quench leaves more disorder than a real glass has, and the composition may really crystallise or unmix.", "cell": "Number 3 of 6. One cell's values scatter about the glass's.", "atoms_in_the_cell": {"As": 7, "Sb": 9, "Se": 57, "Si": 25}, "structure": {"method": "A learned potential's quench, last relaxed in r²SCAN+rVV10 by our DFT code.", "cubic_cell_side_angstrom": 14.434, "positions_angstrom": {"As": [[6.76, 5.17, 0.79], [4.61, 4.17, 1.45], [12.28, 11.9, 7.14], [5.1, 11.93, 7.08], [10.33, 10.73, 8.1], [6.67, 2.83, 1.51], [7.6, 11.68, 7.24]], "Sb": [[12.0, 7.13, 9.51], [3.1, 14.24, 11.46], [0.55, 11.76, 9.86], [8.35, 13.58, 8.93], [8.87, 12.35, 13.9], [9.19, 9.42, 10.23], [11.82, 1.88, 11.1], [4.74, 11.6, 9.76], [8.7, 4.14, 9.82]], "Se": [[13.97, 10.19, 7.06], [10.03, 5.33, 14.24], [8.58, 7.69, 8.36], [8.65, 9.2, 4.85], [2.61, 14.38, 8.85], [0.69, 11.02, 0.69], [0.24, 6.03, 6.97], [4.33, 11.46, 14.15], [10.74, 7.93, 11.62], [5.59, 0.88, 4.33], [7.09, 13.81, 0.68], [6.1, 2.43, 12.5], [2.14, 9.05, 12.15], [10.82, 12.63, 1.19], [9.27, 2.18, 11.43], [12.94, 3.11, 6.37], [2.65, 14.15, 1.74], [0.29, 14.07, 5.92], [7.74, 5.86, 11.57], [11.89, 0.43, 4.05], [0.85, 13.14, 12.03], [5.22, 9.6, 6.39], [13.78, 7.99, 14.01], [0.09, 8.19, 3.88], [13.94, 0.23, 0.27], [2.16, 8.9, 8.45], [0.63, 3.19, 9.5], [6.72, 0.87, 7.83], [2.28, 2.13, 12.35], [5.58, 11.67, 3.38], [11.21, 8.19, 2.14], [13.19, 10.19, 10.93], [6.08, 4.56, 5.11], [10.34, 1.81, 0.79], [4.45, 3.15, 9.41], [11.26, 4.61, 9.45], [5.51, 9.12, 10.1], [8.81, 2.15, 4.86], [2.39, 2.79, 6.48], [14.25, 6.54, 10.65], [0.64, 2.21, 3.3], [4.28, 6.32, 7.58], [2.2, 11.29, 5.02], [12.99, 3.37, 12.89], [11.49, 14.01, 12.35], [4.15, 5.39, 12.37], [6.78, 12.8, 10.83], [7.74, 10.27, 0.61], [9.37, 5.6, 3.54], [12.92, 13.16, 9.08], [2.96, 7.71, 0.89], [2.44, 5.33, 3.98], [5.55, 7.55, 3.34], [11.52, 7.57, 5.94], [8.5, 12.97, 5.41], [12.7, 4.6, 1.93], [12.92, 11.3, 3.69]], "Si": [[4.7, 5.4, 3.5], [1.37, 9.0, 14.32], [3.52, 8.5, 2.98], [0.46, 0.12, 2.33], [6.82, 2.78, 3.89], [0.16, 10.25, 4.84], [2.24, 7.18, 6.93], [7.41, 0.54, 5.68], [10.86, 5.95, 1.83], [10.16, 7.67, 4.1], [11.67, 0.04, 0.14], [9.83, 8.83, 6.8], [2.53, 2.21, 8.69], [13.7, 1.49, 4.99], [2.18, 7.52, 4.6], [4.13, 3.23, 11.66], [2.69, 11.91, 1.26], [14.38, 8.46, 11.84], [11.55, 3.64, 0.17], [0.51, 3.78, 7.29], [6.3, 4.68, 12.9], [13.67, 13.42, 3.98], [4.41, 8.53, 8.21], [6.13, 11.8, 1.13], [3.47, 10.82, 3.13]]}}, "density": {"method": "The volume that VASP's r²SCAN+rVV10 gave after the learned potential's quench.", "known_error": "It was about 4% under the measured density in 32 chalcogenide glasses and films.", "g_per_cm3": 3.77}, "thermal_conductivity": {"method": "Calculated by the harmonic theory of Allen and Feldman, in r²SCAN+rVV10 without spin, by our plane-wave PAW DFT code. That relaxed the cell's atoms again at its volume, to 0.003 eV/Å, and found its force constants by perturbation theory, at 300 eV and Γ. They were interpolated to 4×4×4 wavevectors, with the long-ranged forces of the Born charges. A mode's diffusivity sums its couplings to the others by the heat flux, and we gave that sum's delta function a Gaussian's standard deviation of 0.47 meV, which is four spacings of the lower half of the modes. The modes have Bose–Einstein statistics, and the structure is frozen at every temperature. Anharmonicity, the long free paths of sound waves, any electrons' heat and a film's interfaces are left out.", "known_error": "It usually reads low, and it failed its check on changes. For about 35 chalcogenide glasses and films at room temperature, it gave a median of about 0.75 of the measured value, and 0.6 to 1.15 for eight in ten. Most bulk selenides read about 0.7, as did Ge₂Sb₂Te₅, the best-measured film, while one laboratory's films and two Te-rich glasses mostly read high. It followed the changes among bulk Ge–Ga–Se glasses, but among like tellurides it did worse than assuming none. Other temperatures are unchecked, and many such glasses soften or crystallise below 600 K.", "at_300_k_w_per_m_k": 0.136, "along_x_y_and_z_at_300_k_w_per_m_k": [0.113, 0.162, 0.134], "by_temperature_w_per_m_k": {"100 K": 0.115, "150 K": 0.125, "200 K": 0.131, "250 K": 0.134, "300 K": 0.136, "400 K": 0.139, "500 K": 0.14, "600 K": 0.141}}, "dielectric_response": {"method": "Perturbation theory in r²SCAN+rVV10 by our DFT code, on one shifted k-point, with the ions' part from the harmonic modes at Γ. One soft mode can dominate that part in a cell.", "known_error": "These weren't checked against measurements, and defect levels in a quenched cell's gap can inflate them. In 99 chalcogenide cells the electronic constant was a median 6% above that of a method in VASP, and the static one 9%.", "electronic_dielectric_constant": 5.71, "static_dielectric_constant": 7.6, "mean_born_charges_e": {"As": 0.13, "Sb": 2.0, "Se": -1.26, "Si": 2.12}}, "run_times": ["r²SCAN+rVV10 relaxation, perturbation theory with a field and Allen–Feldman sums in our DFT code (98 atoms): 878 s on 16 vCPUs (AMD EPYC)."]}